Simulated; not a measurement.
{"formula": "Zn4O(AsO4)2", "space_group": "P2_1/c", "property": "electric field gradients and quadrupole couplings", "method": {"name": "r²SCAN", "program": "dft", "known_error": "In our tests on 74 crystals, 83 quadrupole couplings of various elements lay typically 10% from the measured ones, and within 25% four times in five, though small ones can be far off."}, "notes": ["The gradients are for atoms at rest. Vzz is the tensor's principal value of largest size. A coupling is the size of eQVzz/h, for the isotope's tabulated quadrupole moment Q (Stone, IAEA, INDC(NDS)-0833, 2021). A site's number counts its element's sites in the structure's order.", "The remaining notes are on the crystal's structure and ground state.", "The gap of an oxide of Zn, Cd, In or tetravalent Sn in r²SCAN is often half the real one."], "caution": "Some of these results are doubtful; see the notes after them.", "structure": {"cell": {"a": 9.798, "b": 8.184, "c": 10.41, "beta": 120.9}, "sites": [["Zn", "4e", 0.0162, 0.1927, 0.0059], ["Zn", "4e", 0.295, 0.7428, 0.9578], ["Zn", "4e", 0.3457, 0.1816, 0.5226], ["Zn", "4e", 0.3986, 0.0207, 0.8453], ["As", "4e", 0.0013, 0.5166, 0.2146], ["As", "4e", 0.3431, 0.5048, 0.7348], ["O", "4e", 0.022, 0.0001, 0.1363], ["O", "4e", 0.055, 0.6572, 0.8867], ["O", "4e", 0.1053, 0.1709, 0.4043], ["O", "4e", 0.1931, 0.5725, 0.2838], ["O", "4e", 0.2604, 0.6631, 0.6154], ["O", "4e", 0.278, 0.1799, 0.1547], ["O", "4e", 0.3246, 0.5244, 0.8869], ["O", "4e", 0.4545, 0.0147, 0.6927], ["O", "4e", 0.4947, 0.1742, 0.0087]], "relaxed_in": "r²SCAN", "starting_structure": "a measured one from the Crystallography Open Database"}, "values": {"sites": {"Zn1": {"Vzz_1e21_V_per_m2": 5.4, "asymmetry": 0.42, "isotope": "67Zn", "quadrupole_coupling_size_MHz": 15.9, "highest_NQR_line_MHz": 4.63}, "Zn2": {"Vzz_1e21_V_per_m2": 7.18, "asymmetry": 0.32, "isotope": "67Zn", "quadrupole_coupling_size_MHz": 21.2, "highest_NQR_line_MHz": 6.24}, "Zn3": {"Vzz_1e21_V_per_m2": -4.78, "asymmetry": 0.22, "isotope": "67Zn", "quadrupole_coupling_size_MHz": 14.1, "highest_NQR_line_MHz": 4.19}, "Zn4": {"Vzz_1e21_V_per_m2": 6.66, "asymmetry": 0.58, "isotope": "67Zn", "quadrupole_coupling_size_MHz": 19.6, "highest_NQR_line_MHz": 5.57}, "As1": {"Vzz_1e21_V_per_m2": 3.39, "asymmetry": 0.95, "Vzz_axis": "at 62° to its shortest bond (to O)", "isotope": "75As", "quadrupole_coupling_size_MHz": 25.5, "highest_NQR_line_MHz": 14.5}, "As2": {"Vzz_1e21_V_per_m2": 5.92, "asymmetry": 0.19, "Vzz_axis": "towards a neighbouring O", "isotope": "75As", "quadrupole_coupling_size_MHz": 44.5, "highest_NQR_line_MHz": 22.4}, "O1": {"Vzz_1e21_V_per_m2": 13.7, "asymmetry": 0.45, "isotope": "17O", "quadrupole_coupling_size_MHz": 8.49, "highest_NQR_line_MHz": 2.45}, "O2": {"Vzz_1e21_V_per_m2": 13.5, "asymmetry": 0.55, "isotope": "17O", "quadrupole_coupling_size_MHz": 8.38, "highest_NQR_line_MHz": 2.38}, "O3": {"Vzz_1e21_V_per_m2": 12.4, "asymmetry": 0.64, "isotope": "17O", "quadrupole_coupling_size_MHz": 7.7, "highest_NQR_line_MHz": 2.16}, "O4": {"Vzz_1e21_V_per_m2": 12.8, "asymmetry": 0.54, "isotope": "17O", "quadrupole_coupling_size_MHz": 7.92, "highest_NQR_line_MHz": 2.26}, "O5": {"Vzz_1e21_V_per_m2": 13.6, "asymmetry": 0.39, "isotope": "17O", "quadrupole_coupling_size_MHz": 8.41, "highest_NQR_line_MHz": 2.45}, "O6": {"Vzz_1e21_V_per_m2": 13.1, "asymmetry": 0.21, "isotope": "17O", "quadrupole_coupling_size_MHz": 8.08, "highest_NQR_line_MHz": 2.4}, "O7": {"Vzz_1e21_V_per_m2": 13.0, "asymmetry": 0.68, "isotope": "17O", "quadrupole_coupling_size_MHz": 8.03, "highest_NQR_line_MHz": 2.24}, "O8": {"Vzz_1e21_V_per_m2": 10.7, "asymmetry": 0.69, "isotope": "17O", "quadrupole_coupling_size_MHz": 6.6, "highest_NQR_line_MHz": 1.84}, "O9": {"Vzz_1e21_V_per_m2": -3.01, "asymmetry": 0.85, "isotope": "17O", "quadrupole_coupling_size_MHz": 1.86, "highest_NQR_line_MHz": 0.504}}}, "ground_state": {"method": "r²SCAN", "program": "dft", "energy_above_hull_meV_per_atom": 0, "magnetic_order": "none"}, "notes_on_the_results": {"notes": ["By Löwdin's projections, As1's p orbital along the axis of Vzz holds 0.65 electrons, and the two across it 0.66 each on average; As2's p orbital along the axis of Vzz holds 0.66 electrons, and the two across it 0.67 each on average. These counts move charge from anions to cations, so they compare only between sites with like neighbours, and to about 0.03 electron. In our tests an imbalance of under 0.2 electron followed the gradient poorly.", "Where the asymmetry is near 1, Vzz's sign and axis say little."]}, "run_times": {"this_property": ["r²SCAN single point with electric field gradients (60 atoms, 60 k-points): 41 s on 16 vCPUs (AMD EPYC).", "r²SCAN single point (60 atoms, 60 k-points): 64 s on 16 vCPUs (AMD EPYC).", "Together these used 28 vCPU-minutes."]}}